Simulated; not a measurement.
{"formula": "La2Au7Zn12", "space_group": "P-3", "property": "plasma frequency and Fermi velocity", "method": {"name": "r²SCAN", "program": "The DFT code and BoltzTraP2 26.3.1", "known_error": "In our tests on 28 metals, its plasma frequencies missed the measured ones by 13% in the median and were mostly too high, most of all in the magnets Fe and FeSn, at 1.7 and 2.6 times the measured."}, "notes": ["BoltzTraP2 interpolated the bands from 2312 irreducible k-points. The sums over the Fermi surface are at 300 K, without spin–orbit coupling. The plasma frequency is Drude's, unscreened. All electrons are taken to have one mean free path λ, which isn't calculated. Correlations that make electrons heavier are left out."], "structure": {"cell": {"a": 10.231, "c": 4.296}, "sites": [["La", "2d", "1/3", "2/3", 0.2521], ["Au", "1a", 0, 0, 0], ["Au", "6g", 0.1137, 0.4063, 0.7484], ["Zn", "6g", 0.0501, 0.6216, 0.752], ["Zn", "6g", 0.1278, 0.8615, 0.2556]], "relaxed_in": "r²SCAN", "starting_structure": "a calculated one from the Alexandria database"}, "values": {"plasma_frequency_eV": 4.17, "rms_fermi_velocity_1e5_m_per_s": 5.52, "resistivity_times_mean_free_path_1e-16_ohm_m2": 16.6, "lowest_plasma_frequency_eV": 3.38, "highest_plasma_frequency_eV": 5.41, "resistivity_times_mean_free_path_along_best_axis_1e-16_ohm_m2": 9.82, "resistivity_times_mean_free_path_along_worst_axis_1e-16_ohm_m2": 25.3}, "ground_state": {"method": "r²SCAN", "program": "dft", "energy_above_hull_meV_per_atom": 48, "magnetic_order": "none"}, "notes_on_the_results": {"notes": ["The plasma frequency is 3.38 eV in the ab plane and 5.41 along c, with a root mean square of 4.17. On their own k-mesh, these sums have 0.40 states per eV and atom at the Fermi level.", "The resistivity times λ is 25.3 × 10⁻¹⁶ Ω m² in the ab plane and 9.82 along c, with a harmonic mean of 16.6."]}, "run_times": {"this_property": ["r²SCAN single point with band energies, 12 runs (21 atoms, 144 k-points): from 25 s (bands at 50 k-points) to 3.6 min (bands at 320 k-points) on 16 vCPUs, summing to 17 min.", "BoltzTraP2, band interpolation and Boltzmann transport, 5 runs (21 atoms, 12 bands): from 5 s (50 irreducible k-points) to 25 s (2,312 irreducible k-points) on 4 vCPUs (AMD EPYC), summing to 49 s.", "Together these used 4.5 vCPU-hours."]}}